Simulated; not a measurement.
{"formula": "Y2GaSi3", "space_group": "Imm2", "property": "optical response and colour of a metal", "method": {"name": "r²SCAN", "program": "dft", "known_error": "In our tests on 21 metals, its reflectance near 633 nm missed the measured one by 4 percentage points in the median, but by 19 to 28 in copper, TiN and AuAl₂, and in an earlier test by 38 in VN."}, "notes": ["The spectrum is that of independent particles, without local fields or spin–orbit coupling. The free electrons' damping isn't calculated, but taken as 0.1 eV. The transitions between bands are smeared by 0.1 eV, and their lifetimes, which would smooth peaks and dips, are left out.", "A reflectance is a flat surface's at normal incidence, and the colour is that of its mirror reflection in daylight. They and ε are means over polarisations. The film is free-standing and has that mean ε, and the sunlight is AM1.5G. The sphere is far smaller than the wavelength, and a value for a range is a mean over photon energy.", "The lowest plasmon is taken as the first energy at which ε₁ rises through zero with an ε₂ under 2, or under 5 if that zero is sharp. The strongest peak of energy loss can lie far higher. Over 8 eV ε₁ often grazes zero, so the plasmon can be many eV wide, and another zero could have counted. Its energy hasn't been tested against measurement."], "values": {"unscreened_plasma_energy_of_free_electrons_eV": 4.57, "least_unscreened_plasma_energy_over_polarisations_eV": 3.96, "polarisation_of_plasmon_and_onset": "along b", "lowest_plasmon_eV": 15.42, "interband_onset_eV": null, "reflectance_percent": {"450 nm": 50, "550 nm": 55, "633 nm": 56, "650 nm": 56}, "permittivity_at_633_nm": {"ε1": -2.2, "ε2": 21}, "interband_ε2": {"0.5 eV": 76, "0.75 eV": 40, "1 eV": 33, "1.25 eV": 29, "1.5 eV": 23, "2 eV": 20, "3 eV": 13, "5 eV": 9.1}, "plasmonic_quality_−ε1/ε2_at_633_nm": 0.1, "colour_CIELAB": {"L*": 79, "a*": 0, "b*": 4, "C*": 4}, "sunlight_absorbed_by_an_opaque_piece_percent": 40, "daylight_through_a_10_nm_film_percent": 24, "width_of_hyperbolic_range_eV": 0.0, "absorption_of_a_small_sphere_in_water_um2_per_um3": {"400 to 700 nm": 16, "700 to 1350 nm": 5.3}, "mean_interband_ε2_from_800_to_2500_nm": 37}, "structure": {"cell": {"a": 4.067, "b": 4.176, "c": 13.783}, "sites": [["Y", "2a", 0, 0, 0], ["Y", "2b", 0, 0.5, 0.2406], ["Ga", "2a", 0, 0, 0.4122], ["Si", "2a", 0, 0, 0.5822], ["Si", "2b", 0, 0.5, 0.6587], ["Si", "2b", 0, 0.5, 0.8254]], "relaxed_in": "r²SCAN", "starting_structure": "a calculated one from the Alexandria database"}, "ground_state": {"method": "r²SCAN", "program": "dft", "energy_above_hull_meV_per_atom": 42, "magnetic_order": "none"}, "notes_on_the_results": {"notes": ["The free electrons' plasma energy is 4.57 eV (4.0 along a, 5.3 along b and 4.3 along c). The plasmon is given for light polarised along b, where the crystal conducts best. With the transitions between bands, the lowest plasmon lies at 15.42 eV, where that polarisation's ε₁ rises through zero and ε₂, with the free electrons' part, is 0.15.", "For light polarised along b, the ε₂ of the transitions between bands is already over 1 at 0.3 eV, the lowest energy that is looked at, so no onset is given. A clear window, in which it stays under 1 just above the plasmon, is looked for only where the plasmon lies under 5 eV.", "At 633 nm, by axis, ε is 0.71 + 20i along a, −5.7 + 24i along b and −1.5 + 19i along c. Depending on the polarisation, it reflects 53% along a, 61% along b and 54% along c, a contrast of 8 points.", "The absorption of a small sphere of it in water has no strong, clear peak between 0.5 and 5 eV, but rises to 58 μm² per μm³ by 5 eV. The sphere's plasmon needs ε₁ near −3.5 and a small ε₂.", "From 2.37 eV to 4.03 eV, ε₁ is negative for one polarisation and positive for another, and that is the widest of several such stretches. But to count as hyperbolic it has to be larger in size than ε₂ in both, and no such range is 0.05 eV wide. Within that stretch it comes nearest at 3.36 eV, where ε is 2.7 + 11i along a, −2.6 + 11i along b and 0.79 + 17i along c."]}, "run_times": {"this_property": ["r²SCAN single point with independent-particle optics (6 atoms, 512 k-points, 70 bands, k·p interpolation between the k-points): 68 s on 4 vCPUs (AMD EPYC)."]}}